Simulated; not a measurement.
{"formula": "AlSb", "space_group": "F-43m", "property": "an insulator's gap by self-consistent GW, the same whatever the starting functional", "method": {"name": "QSGW, starting from the crystal as relaxed in r²SCAN+rVV10", "program": "VASP 6.6.1; our DFT code", "as_run": ["QSGW, by VASP on top of our DFT code's G₀W₀, on the structure that r²SCAN+rVV10 relaxed in our DFT code, without spin–orbit coupling or phonons. Starting from HSE06, the levels and orbitals are iterated in both G and the screening."], "by_quantity": ["band gap, least direct gap: QSGW"], "in_general": "Quasiparticle self-consistent GW iterates the levels and orbitals until they reproduce themselves, so it doesn't depend on the starting functional. Its screening lacks the attraction between electrons and holes and is too weak, so its gaps were 0.55 eV wider than measured ones on average over 154 crystals (Großmann and colleagues, 2025). Spin–orbit coupling and phonons, which both narrow gaps, are left out. Our DFT code calculates the first step and VASP the further cycles. Our own scripts extrapolate the first step in plane waves and k-points, add the cycles' change, corrected for their coarse mesh, and interpolate onto denser bands."}, "notes": ["QSGW, by VASP on top of our DFT code's G₀W₀, on the structure that r²SCAN+rVV10 relaxed in our DFT code, without spin–orbit coupling or phonons. Starting from HSE06, the levels and orbitals are iterated in both G and the screening.", "Spin–orbit coupling on Sb can narrow the gap by tenths of an eV or more where its p or d states form a band edge, above all a degenerate one."], "structure": {"cell": {"a": 6.159}, "sites": [["Al", "4a", 0, 0, 0], ["Sb", "4c", 0.25, 0.25, 0.25]], "relaxed_in": "r²SCAN+rVV10", "starting_structure": "a measured one from the Crystallography Open Database"}, "values": {"band_gap_by_QSGW_in_eV": 2.22, "least_direct_gap_by_QSGW_in_eV": 2.74}, "notes_on_the_results": {"notes": ["Band gap by QSGW: 2.22 eV, indirect, from Γ to X. The least direct gap is 2.74 eV, at Γ.", "Between the two edge states HSE06 gives a gap of 1.78 eV, one step of GW from it gives 2.09 and QSGW gives 2.22."], "on_the_method": {"caveats": ["The numerical error is about ±0.09 eV, its largest part from the first step's extrapolations."], "uncertainty_of_the_calculation": {"band gap": "0.09 eV"}}}, "run_times": {"this_calculation": ["Our DFT code, G₀W₀@HSE06 quasiparticle energies with their ground state, 2 runs (2 atoms, 142 bands, 100 eV screening cutoff): 47 s (128 k-points) and 2.9 min (7×7×7 k-mesh) on 4 vCPUs (Intel Xeon).", "Our DFT code, G₀W₀@r²SCAN quasiparticle energies with their ground state, 4 runs (2 atoms, 2×2×2 k-mesh): from 2 s (142 bands, 100 eV screening cutoff) to 3.9 min (1,965 bands, 600 eV screening cutoff) on 4 vCPUs (Intel Xeon), summing to 5.7 min.", "Our DFT code, r²SCAN+rVV10 single point with band energies, 2 runs (2 atoms, 6×6×6 k-mesh): 2 s (bands at 19 k-points) and 2 s (bands at 3 k-points) on 4 vCPUs (Intel Xeon)."]}}